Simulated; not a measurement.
{"series": "on α-cristobalite SiO₂(101) with 4.9 single silanols per nm²: first MnCp₂ binds at O–H and loses Cp as CpH; and in this step H₂O replaces the grafted group's Cp with OH, releasing CpH, with or without a helper, whose own adsorption counts in energies from the gas", "what_changes": "the helping molecule", "about": "These values are gathered from the members' own records, and the series may have further members that aren't given here. A pair of members is compared in the methods that have both. The methods disagree on it if two put it in opposite orders, each by more than any stated margin, and it's otherwise too close to tell if one is within that margin. Signs are counted likewise. A percentage is null where the mean size is within the margin. Agreement between methods doesn't show that they're right.", "quantities": [{"quantity": "the barrier from the lowest earlier minimum on the surface to the saddle, in eV", "methods_and_checks": ["Plane-wave PAW DFT on slabs in the DFT code, with no zero-point terms. A learned potential proposed the structures, r²SCAN+rVV10 converged them, and any other method is a single point on those. This sort of step missed our check against measurements. Against 4 measured apparent activation energies, of silanes with silica's OH and of water with Al–CH₃, with zero-point terms added, r²SCAN+rVV10 was off by 0.27 eV on average (31% of their mean size), and too low in 2. On the same structures the error was 0.26 eV (30%) in HSE06-D3(BJ), 0.28 eV (33%) in rev-vdW-DF2, 0.48 eV (56%) in RPBE. Of 5 differences over 0.3 eV between those cases, r²SCAN+rVV10 had the right sign in 3, and was off by 0.45 eV (55%) on average. One reference was measured in supercritical CO₂, and one is our slope through two measured rates. No barrier of a metal precursor, or on a nitride, was checked. As a rough test of energies, one molecule's ligand exchanges in r²SCAN+rVV10 released this share of a whole cycle's measured heat, which includes the film's condensation: 72% for Al₂O₃. RPBE has no dispersion term, so can put a state that dispersion binds, as it does a large adsorbed molecule, far too high. The methods' agreement is therefore also counted without it."], "members": [{"member": "none", "note": "Its own record lists a doubt.", "r²SCAN+rVV10": 0.62, "HSE06-D3(BJ)": 0.76, "rev-vdW-DF2": 0.58, "RPBE": 0.52, "ωB97M-V": 0.86}, {"member": "one H₂O from the gas, which passes the proton on", "note": "Its own record lists a doubt.", "r²SCAN+rVV10": 1.28, "HSE06-D3(BJ)": 1.37, "rev-vdW-DF2": 1.13, "RPBE": 0.9, "ωB97M-V": 1.6}], "agreement": {"margin": 0.03, "all methods but RPBE": {"on_each_member's_sign": {"agree": 2, "disagree": 0}, "on_each_pair's_order": {"agree": 1, "disagree": 0}}, "all methods": {"on_each_member's_sign": {"agree": 2, "disagree": 0}, "on_each_pair's_order": {"agree": 1, "disagree": 0}}, "HSE06-D3(BJ) against r²SCAN+rVV10": {"on_each_member's_sign": {"agree": 2, "disagree": 0}, "on_each_pair's_order": {"agree": 1, "disagree": 0}, "mean_difference": 0.115, "mean_absolute_difference_as_percent_of_the_mean_size": 12.1, "mean_absolute_difference_in_changes_between_members_as_percent_of_their_mean_size": 7.6}, "rev-vdW-DF2 against r²SCAN+rVV10": {"on_each_member's_sign": {"agree": 2, "disagree": 0}, "on_each_pair's_order": {"agree": 1, "disagree": 0}, "mean_difference": -0.095, "mean_absolute_difference_as_percent_of_the_mean_size": 10.0, "mean_absolute_difference_in_changes_between_members_as_percent_of_their_mean_size": 16.7}, "ωB97M-V against r²SCAN+rVV10": {"on_each_member's_sign": {"agree": 2, "disagree": 0}, "on_each_pair's_order": {"agree": 1, "disagree": 0}, "mean_difference": 0.28, "mean_absolute_difference_as_percent_of_the_mean_size": 29.5, "mean_absolute_difference_in_changes_between_members_as_percent_of_their_mean_size": 12.1}, "RPBE against r²SCAN+rVV10": {"on_each_member's_sign": {"agree": 2, "disagree": 0}, "on_each_pair's_order": {"agree": 1, "disagree": 0}, "mean_difference": -0.24, "mean_absolute_difference_as_percent_of_the_mean_size": 25.3, "mean_absolute_difference_in_changes_between_members_as_percent_of_their_mean_size": 42.4}}}, {"quantity": "the largest rise on the whole way from the reactants to the products, any desorption included, in eV", "methods_and_checks": ["Plane-wave PAW DFT on slabs in the DFT code, with no zero-point terms. A learned potential proposed the structures, r²SCAN+rVV10 converged them, and any other method is a single point on those. This sort of step missed our check against measurements. Against 4 measured apparent activation energies, of silanes with silica's OH and of water with Al–CH₃, with zero-point terms added, r²SCAN+rVV10 was off by 0.27 eV on average (31% of their mean size), and too low in 2. On the same structures the error was 0.26 eV (30%) in HSE06-D3(BJ), 0.28 eV (33%) in rev-vdW-DF2, 0.48 eV (56%) in RPBE. Of 5 differences over 0.3 eV between those cases, r²SCAN+rVV10 had the right sign in 3, and was off by 0.45 eV (55%) on average. One reference was measured in supercritical CO₂, and one is our slope through two measured rates. No barrier of a metal precursor, or on a nitride, was checked. As a rough test of energies, one molecule's ligand exchanges in r²SCAN+rVV10 released this share of a whole cycle's measured heat, which includes the film's condensation: 72% for Al₂O₃. RPBE has no dispersion term, so can put a state that dispersion binds, as it does a large adsorbed molecule, far too high. The methods' agreement is therefore also counted without it."], "members": [{"member": "none", "note": "Its own record lists a doubt.", "r²SCAN+rVV10": 0.92, "HSE06-D3(BJ)": 0.97, "rev-vdW-DF2": 0.75, "RPBE": 0.52, "ωB97M-V": 0.95}, {"member": "one H₂O from the gas, which passes the proton on", "note": "Its own record lists a doubt.", "r²SCAN+rVV10": 1.92, "HSE06-D3(BJ)": 1.87, "rev-vdW-DF2": 1.63, "RPBE": 0.9, "ωB97M-V": 1.88}], "agreement": {"margin": 0.03, "all methods but RPBE": {"on_each_member's_sign": {"agree": 2, "disagree": 0}, "on_each_pair's_order": {"agree": 1, "disagree": 0}}, "all methods": {"on_each_member's_sign": {"agree": 2, "disagree": 0}, "on_each_pair's_order": {"agree": 1, "disagree": 0}}, "HSE06-D3(BJ) against r²SCAN+rVV10": {"on_each_member's_sign": {"agree": 2, "disagree": 0}, "on_each_pair's_order": {"agree": 1, "disagree": 0}, "mean_difference": 0.0, "mean_absolute_difference_as_percent_of_the_mean_size": 3.5, "mean_absolute_difference_in_changes_between_members_as_percent_of_their_mean_size": 10.0}, "rev-vdW-DF2 against r²SCAN+rVV10": {"on_each_member's_sign": {"agree": 2, "disagree": 0}, "on_each_pair's_order": {"agree": 1, "disagree": 0}, "mean_difference": -0.23, "mean_absolute_difference_as_percent_of_the_mean_size": 16.2, "mean_absolute_difference_in_changes_between_members_as_percent_of_their_mean_size": 12.0}, "ωB97M-V against r²SCAN+rVV10": {"on_each_member's_sign": {"agree": 2, "disagree": 0}, "on_each_pair's_order": {"agree": 1, "disagree": 0}, "mean_difference": -0.005, "mean_absolute_difference_as_percent_of_the_mean_size": 2.5, "mean_absolute_difference_in_changes_between_members_as_percent_of_their_mean_size": 7.0}, "RPBE against r²SCAN+rVV10": {"on_each_member's_sign": {"agree": 2, "disagree": 0}, "on_each_pair's_order": {"agree": 1, "disagree": 0}, "mean_difference": -0.71, "mean_absolute_difference_as_percent_of_the_mean_size": 50.0, "mean_absolute_difference_in_changes_between_members_as_percent_of_their_mean_size": 62.0}}}, {"quantity": "the saddle's energy from the gas, in eV", "methods_and_checks": ["Plane-wave PAW DFT on slabs in the DFT code, with no zero-point terms. A learned potential proposed the structures, r²SCAN+rVV10 converged them, and any other method is a single point on those. This sort of step missed our check against measurements. Against 4 measured apparent activation energies, of silanes with silica's OH and of water with Al–CH₃, with zero-point terms added, r²SCAN+rVV10 was off by 0.27 eV on average (31% of their mean size), and too low in 2. On the same structures the error was 0.26 eV (30%) in HSE06-D3(BJ), 0.28 eV (33%) in rev-vdW-DF2, 0.48 eV (56%) in RPBE. Of 5 differences over 0.3 eV between those cases, r²SCAN+rVV10 had the right sign in 3, and was off by 0.45 eV (55%) on average. One reference was measured in supercritical CO₂, and one is our slope through two measured rates. No barrier of a metal precursor, or on a nitride, was checked. As a rough test of energies, one molecule's ligand exchanges in r²SCAN+rVV10 released this share of a whole cycle's measured heat, which includes the film's condensation: 72% for Al₂O₃. RPBE has no dispersion term, so can put a state that dispersion binds, as it does a large adsorbed molecule, far too high. The methods' agreement is therefore also counted without it."], "members": [{"member": "none", "note": "Its own record lists a doubt.", "r²SCAN+rVV10": -0.15, "HSE06-D3(BJ)": -0.01, "rev-vdW-DF2": -0.09, "RPBE": 0.23, "ωB97M-V": 0.11}, {"member": "one H₂O from the gas, which passes the proton on", "note": "Its own record lists a doubt.", "r²SCAN+rVV10": -0.5, "HSE06-D3(BJ)": -0.3, "rev-vdW-DF2": -0.43, "RPBE": 0.13, "ωB97M-V": -0.07}], "agreement": {"margin": 0.03, "all methods but RPBE": {"on_each_member's_sign": {"agree": 1, "disagree": 1}, "on_each_pair's_order": {"agree": 1, "disagree": 0}}, "all methods": {"on_each_member's_sign": {"agree": 0, "disagree": 2}, "on_each_pair's_order": {"agree": 1, "disagree": 0}}, "HSE06-D3(BJ) against r²SCAN+rVV10": {"on_each_member's_sign": {"agree": 1, "disagree": 0, "too_close_to_tell": 1}, "on_each_pair's_order": {"agree": 1, "disagree": 0}, "mean_difference": 0.17, "mean_absolute_difference_as_percent_of_the_mean_size": 52.3, "mean_absolute_difference_in_changes_between_members_as_percent_of_their_mean_size": 17.1}, "rev-vdW-DF2 against r²SCAN+rVV10": {"on_each_member's_sign": {"agree": 2, "disagree": 0}, "on_each_pair's_order": {"agree": 1, "disagree": 0}, "mean_difference": 0.065, "mean_absolute_difference_as_percent_of_the_mean_size": 20.0, "mean_absolute_difference_in_changes_between_members_as_percent_of_their_mean_size": 2.9}, "ωB97M-V against r²SCAN+rVV10": {"on_each_member's_sign": {"agree": 1, "disagree": 1}, "on_each_pair's_order": {"agree": 1, "disagree": 0}, "mean_difference": 0.345, "mean_absolute_difference_as_percent_of_the_mean_size": 106.2, "mean_absolute_difference_in_changes_between_members_as_percent_of_their_mean_size": 48.6}, "RPBE against r²SCAN+rVV10": {"on_each_member's_sign": {"agree": 0, "disagree": 2}, "on_each_pair's_order": {"agree": 1, "disagree": 0}, "mean_difference": 0.505, "mean_absolute_difference_as_percent_of_the_mean_size": 155.4, "mean_absolute_difference_in_changes_between_members_as_percent_of_their_mean_size": 71.4}}}, {"quantity": "the adsorption energy, in eV", "methods_and_checks": ["Plane-wave PAW DFT on slabs in the DFT code, with no zero-point terms. A learned potential proposed the structures, r²SCAN+rVV10 converged them, and any other method is a single point on those. This sort of step missed our check against measurements. Against 4 measured apparent activation energies, of silanes with silica's OH and of water with Al–CH₃, with zero-point terms added, r²SCAN+rVV10 was off by 0.27 eV on average (31% of their mean size), and too low in 2. On the same structures the error was 0.26 eV (30%) in HSE06-D3(BJ), 0.28 eV (33%) in rev-vdW-DF2, 0.48 eV (56%) in RPBE. Of 5 differences over 0.3 eV between those cases, r²SCAN+rVV10 had the right sign in 3, and was off by 0.45 eV (55%) on average. One reference was measured in supercritical CO₂, and one is our slope through two measured rates. No barrier of a metal precursor, or on a nitride, was checked. As a rough test of energies, one molecule's ligand exchanges in r²SCAN+rVV10 released this share of a whole cycle's measured heat, which includes the film's condensation: 72% for Al₂O₃. RPBE has no dispersion term, so can put a state that dispersion binds, as it does a large adsorbed molecule, far too high. The methods' agreement is therefore also counted without it."], "members": [{"member": "none", "note": "Its own record lists a doubt.", "r²SCAN+rVV10": -0.78, "HSE06-D3(BJ)": -0.77, "rev-vdW-DF2": -0.68, "RPBE": -0.28, "ωB97M-V": -0.75}, {"member": "one H₂O from the gas, which passes the proton on", "note": "Its own record lists a doubt.", "r²SCAN+rVV10": -1.78, "HSE06-D3(BJ)": -1.67, "rev-vdW-DF2": -1.56, "RPBE": -0.77, "ωB97M-V": -1.67}], "agreement": {"margin": 0.03, "all methods but RPBE": {"on_each_member's_sign": {"agree": 2, "disagree": 0}, "on_each_pair's_order": {"agree": 1, "disagree": 0}}, "all methods": {"on_each_member's_sign": {"agree": 2, "disagree": 0}, "on_each_pair's_order": {"agree": 1, "disagree": 0}}, "HSE06-D3(BJ) against r²SCAN+rVV10": {"on_each_member's_sign": {"agree": 2, "disagree": 0}, "on_each_pair's_order": {"agree": 1, "disagree": 0}, "mean_difference": 0.06, "mean_absolute_difference_as_percent_of_the_mean_size": 4.7, "mean_absolute_difference_in_changes_between_members_as_percent_of_their_mean_size": 10.0}, "rev-vdW-DF2 against r²SCAN+rVV10": {"on_each_member's_sign": {"agree": 2, "disagree": 0}, "on_each_pair's_order": {"agree": 1, "disagree": 0}, "mean_difference": 0.16, "mean_absolute_difference_as_percent_of_the_mean_size": 12.5, "mean_absolute_difference_in_changes_between_members_as_percent_of_their_mean_size": 12.0}, "ωB97M-V against r²SCAN+rVV10": {"on_each_member's_sign": {"agree": 2, "disagree": 0}, "on_each_pair's_order": {"agree": 1, "disagree": 0}, "mean_difference": 0.07, "mean_absolute_difference_as_percent_of_the_mean_size": 5.5, "mean_absolute_difference_in_changes_between_members_as_percent_of_their_mean_size": 8.0}, "RPBE against r²SCAN+rVV10": {"on_each_member's_sign": {"agree": 2, "disagree": 0}, "on_each_pair's_order": {"agree": 1, "disagree": 0}, "mean_difference": 0.755, "mean_absolute_difference_as_percent_of_the_mean_size": 59.0, "mean_absolute_difference_in_changes_between_members_as_percent_of_their_mean_size": 51.0}}}, {"quantity": "the reaction energy, in eV", "methods_and_checks": ["Plane-wave PAW DFT on slabs in the DFT code, with no zero-point terms. A learned potential proposed the structures, r²SCAN+rVV10 converged them, and any other method is a single point on those. This sort of step missed our check against measurements. Against 4 measured apparent activation energies, of silanes with silica's OH and of water with Al–CH₃, with zero-point terms added, r²SCAN+rVV10 was off by 0.27 eV on average (31% of their mean size), and too low in 2. On the same structures the error was 0.26 eV (30%) in HSE06-D3(BJ), 0.28 eV (33%) in rev-vdW-DF2, 0.48 eV (56%) in RPBE. Of 5 differences over 0.3 eV between those cases, r²SCAN+rVV10 had the right sign in 3, and was off by 0.45 eV (55%) on average. One reference was measured in supercritical CO₂, and one is our slope through two measured rates. No barrier of a metal precursor, or on a nitride, was checked. As a rough test of energies, one molecule's ligand exchanges in r²SCAN+rVV10 released this share of a whole cycle's measured heat, which includes the film's condensation: 72% for Al₂O₃. RPBE has no dispersion term, so can put a state that dispersion binds, as it does a large adsorbed molecule, far too high. The methods' agreement is therefore also counted without it."], "members": [{"member": "none", "note": "Its own record lists a doubt.", "r²SCAN+rVV10": 0.01, "HSE06-D3(BJ)": 0.08, "rev-vdW-DF2": -0.05, "RPBE": -0.2, "ωB97M-V": 0.09}, {"member": "one H₂O from the gas, which passes the proton on", "note": "Its own record lists a doubt.", "r²SCAN+rVV10": 0.01, "HSE06-D3(BJ)": 0.08, "rev-vdW-DF2": -0.05, "RPBE": -0.2, "ωB97M-V": 0.09}], "agreement": {"margin": 0.03, "all methods but RPBE": {"on_each_member's_sign": {"agree": 0, "disagree": 2}, "on_each_pair's_order": {"agree": 0, "disagree": 0, "too_close_to_tell": 1}}, "all methods": {"on_each_member's_sign": {"agree": 0, "disagree": 2}, "on_each_pair's_order": {"agree": 0, "disagree": 0, "too_close_to_tell": 1}}, "HSE06-D3(BJ) against r²SCAN+rVV10": {"on_each_member's_sign": {"agree": 0, "disagree": 0, "too_close_to_tell": 2}, "on_each_pair's_order": {"agree": 0, "disagree": 0, "too_close_to_tell": 1}, "mean_difference": 0.07, "mean_absolute_difference_as_percent_of_the_mean_size": null, "mean_absolute_difference_in_changes_between_members_as_percent_of_their_mean_size": null}, "rev-vdW-DF2 against r²SCAN+rVV10": {"on_each_member's_sign": {"agree": 0, "disagree": 0, "too_close_to_tell": 2}, "on_each_pair's_order": {"agree": 0, "disagree": 0, "too_close_to_tell": 1}, "mean_difference": -0.06, "mean_absolute_difference_as_percent_of_the_mean_size": null, "mean_absolute_difference_in_changes_between_members_as_percent_of_their_mean_size": null}, "ωB97M-V against r²SCAN+rVV10": {"on_each_member's_sign": {"agree": 0, "disagree": 0, "too_close_to_tell": 2}, "on_each_pair's_order": {"agree": 0, "disagree": 0, "too_close_to_tell": 1}, "mean_difference": 0.08, "mean_absolute_difference_as_percent_of_the_mean_size": null, "mean_absolute_difference_in_changes_between_members_as_percent_of_their_mean_size": null}, "RPBE against r²SCAN+rVV10": {"on_each_member's_sign": {"agree": 0, "disagree": 0, "too_close_to_tell": 2}, "on_each_pair's_order": {"agree": 0, "disagree": 0, "too_close_to_tell": 1}, "mean_difference": -0.21, "mean_absolute_difference_as_percent_of_the_mean_size": null, "mean_absolute_difference_in_changes_between_members_as_percent_of_their_mean_size": null}}}]}